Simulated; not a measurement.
{"formula": "(NH4)2B12H12", "space_group": "Fm-3", "property": "Bader charges", "method": {"name": "r²SCAN+rVV10, with Bader's analysis of the density", "program": "our DFT code", "known_error": "In our tests on over 100 crystals, our DFT code's and VASP's mean charges of an element differed by 0.01 e in the median, and by about 0.3 e at most, in perchlorates, where our DFT code's match a calculation with all the electrons."}, "notes": ["Sites are numbered by element in the order of the structure's list, and are given only where an element's atoms differ by 0.05 e or more.", "A Bader charge is not an oxidation state: in a salt it's usually smaller, and in an alloy it also counts how the atoms share the space.", "Our own script averages the atoms' charges, and gives any maximum of the density on a bond between two like atoms of a non-metal or metalloid to those atoms.", "The remaining notes are on the crystal's structure and ground state.", "In a crystal of molecules, the gap in r²SCAN+rVV10 was typically 35 to 45% narrower than by G₀W₀ in our tests."], "structure": {"cell": {"a": 10.742}, "sites": [["N", "8c", 0.25, 0.25, 0.25], ["H", "32f", 0.1949, 0.1949, 0.1949], ["H", "48h", 0, 0.1395, 0.2297], ["B", "48h", 0, 0.0823, 0.1341]], "relaxed_in": "r²SCAN+rVV10", "starting_structure": "a measured one from the Crystallography Open Database"}, "values": {"mean_charges_e": {"N": -1.14, "H": -0.18, "B": 0.5}, "charges_of_unlike_sites_e": {"H1": 0.49, "H2": -0.64}, "mean_basin_volumes_Å3": {"N": 16.0, "H": 7.8, "B": 6.6}}, "ground_state": {"method": "r²SCAN+rVV10", "program": "our DFT code", "energy_above_hull_meV_per_atom": 0, "magnetic_order": "none"}, "notes_on_the_results": {"notes": ["The basins leave out 14% of the cell, where the density is under 0.001 electrons per bohr³."]}, "run_times": {"this_property": ["Our DFT code, r²SCAN+rVV10 single point with Bader charges (34 atoms, 5×5×5 k-mesh): 8 s on 16 vCPUs (AMD EPYC)."]}}